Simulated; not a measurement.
{"film": "amorphous MgAl₂O₄", "guest": "Ag", "charge": "+1", "method": "Plane-wave PAW DFT in our DFT code, at Γ, in fixed periodic cells with one added atom of the guest. Many starts were proposed by a learned potential, and r²SCAN found every structure here, with a cutoff of 330 eV, coarse grids and a held total spin. Energies are single points at those structures, with a free spin and the program's search for lower electronic states, in r²SCAN, r²SCAN+rVV10 and PBEsol at 570 eV, and in HSE06 and DD-PBE0 at 510 eV. (The cutoffs are smooth, and the program's warnings quote their upper ends, 10% higher.) Another method may prefer another site, spin or path than r²SCAN's. DD-PBE0 is PBE0 with 1/ε∞ of exact exchange, here 0.36. A full shell with a wide gap was tested for a magnetic state only in r²SCAN. There is no spin–orbit coupling, and no thermal or zero-point term. A cell's highest filled and lowest empty Kohn–Sham levels are given where they lie at the guest, shifted for its images, which can put them outside the gap.", "cells": "The film is modelled by 6 periodic cells, with no surface, which were chosen from 8 for a low energy and a wide gap. First the learned potential PET-MAD-S 1.6 quenched them from the melt at a median rate of about 60 K/ps, with springs to keep hot anions from pairing. r²SCAN, in an earlier build of our DFT code, then aged each by keeping whichever of over 100 local disturbances lowered it, and r²SCAN+rVV10 relaxed it to zero stress. This record uses 2 of them.", "check_against_measurements": "This film and charge haven't been checked. In the method's main check, which it missed, singly charged ions' barriers in SiO₂ and As₂Se₃ were about a quarter too low. Six looser comparisons were from 56% too low to 31% too high, and four disputed or doubtful measurements were missed by factors of 2 to 9.", "known_errors": "Cells' barriers scatter by a median 21% of their mean. A missed chain leaves a barrier too high, and a missed site too low. Searched twice as hard from another seed, 11 barriers under 2.8 eV moved by a mean of 7% (37% at worst). Higher ones are usually too high: 11 moved by a mean of 12% (39% at worst), mostly downwards. The RPA, at r²SCAN's structures, differed from 113 full shells' barriers by a mean of 4%, and VASP's r²SCAN from 14 barriers by 1%. In cells four times as large, 9 barriers at charge +1 moved by a mean of 1.4%, and 3 other saddles weren't found again. Real films have rarer and deeper traps, and other defects, than a few small cells do.", "film_alone": {"atoms_in_a_cell": {"Al": 30, "Mg": 15, "O": 60}, "density_g_per_cm3": 3.11, "r²SCAN_permittivity_at_Γ_as_a_median_of_three_cells": {"static": 8.49, "optical": 2.79}, "gap_at_Γ_eV": {"r²SCAN": 4.29, "r²SCAN+rVV10": 4.22, "PBEsol": 3.54, "HSE06": 5.33, "DD-PBE0": 7.17}}, "definitions": "A cell's barrier is the highest top on the lowest chain of hops found that takes the guest from its lowest site to a site at least 10 Å away, and counts from the lowest site. The search, in r²SCAN, pulled the guest from the low sites in many directions, ran elastic bands between some of them, converged the saddles that mattered, and relaxed to both sides of each. The other methods were run only at the first site and r²SCAN's one or two highest tops, so they can miss their own highest. It's that atom's own barrier, with no field and no other defect. The charge is the whole cell's, and the barrier has no correction for its images. The film's strain energy is that of its atoms as they stand, with the guest taken away, over the untouched film. Its lasting change compares the last site with the first, each emptied and relaxed. Two of the film's atoms count as bonded up to 0.33 Å over their covalent radii's sum, unless both are Si, Ge, B or P and they share two or more N, O or C neighbours. A bond is listed as broken or made only if their distance also changes by over 0.5 Å, and a metal's contacts with metals, Si or Ge aren't listed.", "this_charge's_mean_energy_over_the_stablest_at_mid-gap_eV": {"r²SCAN": 0.0, "HSE06": 0.0}, "mean_barrier_eV": {"r²SCAN+rVV10": 2.44, "PBEsol": 2.21, "HSE06": 2.35, "DD-PBE0": 2.31}, "methods_spread_percent_of_r²SCAN's": 10, "methods_agree_on_the_cells'_order": false, "rates": {"about": "log₁₀ of the rate a second of such a move, from each method's mean barrier, with an assumed prefactor of 10¹³ a second, no field, and the film and the charge unchanged. An error of 0.2 eV is 1.5 powers of ten at 400 °C.", "100 °C": {"r²SCAN": -19.7, "r²SCAN+rVV10": -20.0, "PBEsol": -16.8, "HSE06": -18.7, "DD-PBE0": -18.2, "r²SCAN's_slowest_and_fastest_cells": [-19.7, -19.7]}, "400 °C": {"r²SCAN": -5.1, "r²SCAN+rVV10": -5.3, "PBEsol": -3.5, "HSE06": -4.6, "DD-PBE0": -4.3, "r²SCAN's_slowest_and_fastest_cells": [-5.1, -5.1]}}, "by_cell": {"cell 1": {"search": "6 paths that a learned potential proposed, 404 pulls and 19 bands met 98 sites and 54 converged saddles, in 13,745 force calls, of which the last 3,909 gained little or nothing.", "barrier_eV": {"r²SCAN+rVV10": 2.47, "PBEsol": 2.45, "HSE06": 2.27, "DD-PBE0": 2.14, "RPA on r²SCAN's orbitals, at Γ only, with a screening cutoff of 400 eV": 2.36}, "r²SCAN": {"lowest_site": {"film's_bonds_changed": "none", "neighbours_Å": "O 2.25, O 2.28, O 2.35, O 2.49, Al 2.53", "guest's_Bader_charge_e": 0.52, "cell's_moment_μB": 0, "highest_filled_level": {"over_the_film's_valence_edge_eV": -0.15, "share_on_the_guest": 0.39}, "film's_strain_energy_eV": 0.52}, "highest_top": {"distance_from_the_lowest_site_Å": 8.7, "film's_bonds_changed_since_then": {"broken": {"Al–O": 2, "Mg–O": 2}, "made": {"Al–O": 2, "Mg–O": 4}}, "neighbours_Å": "O 2.11, O 2.24, Al 2.45, O 2.45, O 2.68", "guest's_Bader_charge_e": 0.48, "cell's_moment_μB": 0, "highest_filled_level": {"over_the_film's_valence_edge_eV": -0.23, "share_on_the_guest": 0.18}, "film's_strain_energy_eV": 2.31, "atoms_within_3.6_Å_of_the_guest_xyz": "O 1.44 1.45 -0.53; O -2.06 -0.31 -0.83; Al -1.64 -1.82 -0.03; O 0.45 0.84 2.26; Al 1.73 1.37 1.20; O -1.57 -1.41 1.65; O -0.22 -2.70 -0.42; Al -1.86 1.10 -1.90; O -0.27 1.63 -2.44; O 1.01 -1.83 2.17; Al 1.67 1.13 -2.24; Al -0.31 -0.80 2.99; Al 1.11 -2.87 0.81; O 2.44 -2.49 -0.25; O 3.31 0.62 1.05; Mg 3.47 -0.85 -0.30"}, "hops": [{"top_eV": 1.75, "neighbours_at_the_top_Å": "O 2.16, O 2.27, O 2.38, O 2.48, Mg 2.55, Mg 2.76", "next_site_eV": 1.38, "neighbours_there_Å": "O 2.00, O 2.07, O 2.45, Mg 2.57, O 2.64", "guest_moves_Å": 4.2, "film's_largest_move_Å": 1.3, "lesser_sites_passed": 2}, {"top_eV": 1.71, "neighbours_at_the_top_Å": "O 2.26, O 2.28, O 2.33, O 2.52, Mg 2.52, Al 2.78", "next_site_eV": 0.57, "neighbours_there_Å": "O 2.13, O 2.22, O 2.32, O 2.45, O 2.66, Mg 2.73", "guest_moves_Å": 3.1, "film's_largest_move_Å": 1.2, "lesser_sites_passed": 1}, {"top_eV": 2.19, "neighbours_at_the_top_Å": "O 2.04, O 2.24, O 2.40, O 2.45, Al 2.56", "next_site_eV": 0.66, "neighbours_there_Å": "O 2.39, O 2.53, O 2.54, O 2.59, Al 2.61, O 2.63, Al 2.68, Al 2.86", "guest_moves_Å": 5.7, "film's_largest_move_Å": 0.4, "lesser_sites_passed": 4}, {"top_eV": 1.3, "neighbours_at_the_top_Å": "O 2.40, O 2.44, O 2.46, O 2.56, O 2.63, Al 2.64, Al 2.67, Al 2.83, Al 3.06", "next_site_eV": 0.91, "guest_moves_Å": 0.5, "film's_largest_move_Å": 1.0}, {"neighbours_at_the_top_Å": "O 2.11, O 2.24, Al 2.45, O 2.45, O 2.68", "next_site_eV": 1.31, "neighbours_there_Å": "O 2.18, O 2.33, O 2.39, O 2.50, Mg 2.80", "guest_moves_Å": 3.8, "film's_largest_move_Å": 0.3}, {"top_eV": 2.02, "neighbours_at_the_top_Å": "O 2.18, O 2.33, O 2.35, Al 2.60, Al 2.61, O 2.63", "next_site_eV": 1.21, "guest_moves_Å": 1.9, "film's_largest_move_Å": 1.2}], "film's_bonds_changed_at_the_end": {"made": {"Al–O": 1, "Mg–O": 2}}, "lasting_change_in_the_film_eV": 0.04}}, "cell 2": {"search": "190 pulls and 10 bands met 47 sites and 21 converged saddles, in 5,035 force calls, of which the last 3,763 gained little or nothing.", "barrier_eV": {"r²SCAN+rVV10": 2.41, "PBEsol": 1.98, "HSE06": 2.43, "DD-PBE0": 2.49}, "r²SCAN": {"lowest_site": {"film's_bonds_changed": "none", "neighbours_Å": "O 2.46, O 2.46, O 2.49, Mg 3.21", "guest's_Bader_charge_e": 0.64, "cell's_moment_μB": 0, "highest_filled_level": {"over_the_film's_valence_edge_eV": -0.4, "share_on_the_guest": 0.35}, "film's_strain_energy_eV": 0.45}, "highest_top": {"distance_from_the_lowest_site_Å": 6.0, "film's_bonds_changed_since_then": "none", "neighbours_Å": "O 2.11, O 2.15, O 2.37, O 2.58, O 2.60, Mg 2.61", "guest's_Bader_charge_e": 0.51, "cell's_moment_μB": 0, "highest_filled_level": {"over_the_film's_valence_edge_eV": -0.06, "share_on_the_guest": 0.47}, "film's_strain_energy_eV": 1.55, "atoms_within_3.6_Å_of_the_guest_xyz": "O -0.52 0.35 -2.01; O 0.48 -1.16 1.75; O 2.28 0.57 0.25; O -2.57 -0.22 0.11; O -0.59 1.37 2.12; Mg 1.36 1.24 -1.84; Al -2.15 0.65 -1.45; Al 2.01 -0.28 1.76; Mg -1.37 -0.57 2.26; O 0.88 -2.29 -1.45; Al -0.05 -1.21 -2.90; Al 0.23 -2.92 1.63; O 0.62 3.24 -0.88; O -1.66 -2.06 -2.18; Mg -2.48 -2.39 -0.24; O 1.68 -0.44 -2.99; O -1.58 -2.66 1.59"}, "hops": [{"top_eV": 1.76, "neighbours_at_the_top_Å": "O 2.12, O 2.24, O 2.46, Al 2.61, Mg 2.63, O 2.68", "next_site_eV": 1.1, "guest_moves_Å": 4.6, "film's_largest_move_Å": 0.6}, {"neighbours_at_the_top_Å": "O 2.11, O 2.15, O 2.37, O 2.58, O 2.60, Mg 2.61", "next_site_eV": 2.06, "neighbours_there_Å": "O 2.11, O 2.15, O 2.18, O 2.65, Mg 3.00", "guest_moves_Å": 2.8, "film's_largest_move_Å": 0.6}, {"neighbours_at_the_top_Å": "O 2.19, O 2.20, O 2.30, O 2.31, Al 2.56, O 2.56, O 2.67, Mg 3.01", "next_site_eV": 1.86, "neighbours_there_Å": "O 2.15, O 2.26, O 2.56, O 2.62, Mg 2.72", "guest_moves_Å": 2.1, "film's_largest_move_Å": 1.8}, {"top_eV": 2.4, "neighbours_at_the_top_Å": "O 2.12, O 2.30, O 2.31, O 2.40, O 2.51, Mg 2.64", "next_site_eV": 1.71, "neighbours_there_Å": "O 2.33, O 2.35, O 2.37, O 2.37, Al 2.45, Mg 2.51, O 2.59, Al 2.62", "guest_moves_Å": 3.8, "film's_largest_move_Å": 1.8, "lesser_sites_passed": 1}], "film's_bonds_changed_at_the_end": {"broken": {"Al–O": 1}, "made": {"Mg–O": 1}}, "lasting_change_in_the_film_eV": 0.0}}}, "doubts": ["Some of these results are doubtful; see the notes after them."], "notes_on_the_results": {"doubts": ["In cell 1 the guest leaves the film damaged, so a lower way probably exists, which may be a collective one."]}, "run_times": ["further relaxations at one charge, in r²SCAN at the searches' cutoff, in our DFT code, 2 runs (106 atoms): 51 to 55 s each on one H100.", "a stretch of the search for hops, in r²SCAN at the searches' cutoff, in our DFT code, 4 runs (106 atoms): 346 to 549 s each on one H100.", "searches for saddles and their ends with a learned potential, and not DFT, 2 runs (106 atoms): 291 to 302 s each on one shared H100.", "saddles from proposed paths, in r²SCAN at the searches' cutoff, in our DFT code (106 atoms): 77 s on one H100.", "bands that could complete a lower chain, in r²SCAN at the searches' cutoff, in our DFT code, 2 runs (106 atoms): 30 to 37 s each on one H100.", "single points in r²SCAN, with the search for lower states, in our DFT code, 7 runs (105 to 106 atoms): 68 to 553 s each on 8 vCPUs (AMD EPYC 9755).", "single points in r²SCAN, then r²SCAN+rVV10, then PBEsol, with the search for lower states, in our DFT code, 5 runs (106 atoms): 94 to 160 s each on 8 vCPUs (AMD EPYC 9755).", "single points in HSE06, then DD-PBE0, with the search for lower states, in our DFT code, 5 runs (106 atoms): 15 to 26 s each on one H100.", "relaxations of the film with the guest taken out, in r²SCAN at the searches' cutoff, in our DFT code, 2 runs (105 atoms): 131 to 237 s each on 4 vCPUs (AMD EPYC 9755).", "single point with r²SCAN, then the RPA, in our DFT code, 2 runs (106 atoms): 30 to 32 s each on one H100."]}